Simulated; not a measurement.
{"formula": "V2NiPt3", "space_group": "Pmm2", "property": "a calculation that gave no result", "of": {"calculation": "magnetocrystalline anisotropy", "settings": {"functional": "r2SCAN", "self-consistent": false}}, "method": {"name": "magnetocrystalline anisotropy, for the crystal as relaxed in r²SCAN", "program": "dft"}, "caution": "The crystal's structure or ground state is in some doubt; see the notes after the results.", "structure": {"cell": {"a": 2.695, "b": 3.72, "c": 8.194}, "sites": [["V", "1a", 0, 0, 0], ["V", "1d", 0.5, 0.5, 0.4807], ["Ni", "1a", 0, 0, 0.3231], ["Pt", "1a", 0, 0, 0.6378], ["Pt", "1d", 0.5, 0.5, 0.1694], ["Pt", "1d", 0.5, 0.5, 0.8349]], "relaxed_in": "r²SCAN", "starting_structure": "a calculated one from the Open Quantum Materials Database"}, "ground_state": {"method": "r²SCAN", "program": "dft", "energy_above_hull_meV_per_atom": 24, "magnetic_order": "antiferromagnetic"}, "notes_on_the_results": {"notes": ["The anisotropy is not settled, since the spins' response to spin–orbit coupling comes out unstable. An unstable response may be the method's fault, or the calculated collinear order may be no minimum.", "The remaining notes are on the crystal's structure and ground state.", "Only some starts reach its moments, and DFT often gives such a metal moments that the real one lacks, so this one's may not be real."]}, "run_times": {"this_calculation": ["r²SCAN single point with force-theorem magnetic anisotropy, stopped by an error, 3 runs (12 atoms, 256 k-points, spin-polarised): 75 s to 2.4 min each on 16 vCPUs (AMD EPYC), summing to 4.9 min."]}}